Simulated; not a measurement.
{"material": "CoSn₂ on F-terminated diamond(001)", "family": "contacts to diamond", "design": {"semiconductor": "diamond", "face": "(001)", "contact": "CoSn2", "termination": "F"}, "name": "CoSn₂ on F-terminated diamond(001)", "semiconductor": "diamond", "semiconductor_face": "(001)", "contact": "CoSn2", "contact_structure": "relaxed from COD 1524261", "contact_space_group": "I4/mcm", "spin": "none, so any magnetic order is left out", "terminating_element": "F", "segregated_element": null, "method": "Periodic cells of alternating semiconductor and contact, each with two interfaces and its own orientation of the contact, which takes the strain. The learned potential PET-MAD chose each cell's endings and arrangement. Our DFT code then relaxed all but the semiconductor's middle in r²SCAN (PAW, 480 eV). A barrier joins r²SCAN's Fermi level to the bulk's HSE06 band edges through the electrostatic potential in that middle, with spin–orbit coupling in the valence edge. It and the interface energy are means of the cell's two interfaces. The interface energy is against the bulk semiconductor and the strained contact, whose strain energy is the learned potential's, at the chemical potentials given, which are in the middle of any range that is left free, and against the pure element for any added atoms. That with no reservoir has each cell at the potentials that favour it least, of those that the two crystals allow. A relaxation has settled once its forces are under 0.12 eV/Å and the next step promises under 0.03 eV, or once they are under 0.35 eV/Å and two steps have gained under 0.03 eV.", "check_against_measurements": {"summary": "This method failed its comparison with measurements on such contacts. Against published hole barriers of 38 contacts on bare or terminated diamond, it was 0.62 eV off (root mean square), and 0.31 eV too high on average. The difference between two contacts or terminations was 0.66 eV off, which ties with the 0.67 eV of predicting none. Compounds and interface energies are unchecked. That comparison came before terminated faces were made to keep their order, and a rerun of most of those cases was no better. The calculated gap is 5.30 eV, against a measured 5.47 (as quoted by Baumann and Nemanich, Journal of Applied Physics 83, 2072, 1998). So these values are this method's, and aren't known to be a real contact's.", "properties": {}}, "notes": ["with one cell, the barrier is that of the arrangement found, and another search could give a different one", "the interface energy includes the added atoms' binding, against their own gas or crystal, so it can be negative", "every interface is clean and at 0 K; the search lets the outer 3 to 4 Å of each crystal mix, which for a reactive metal can take up most or all of the contact, as that may be only 11 Å thick", "the search is short and can miss the lowest arrangement, and the barriers have no image lowering or band bending", "the k-mesh is shifted to leave out the zone's centre, so states at a band's very edge aren't sampled; a negative barrier means that the Fermi level lies in the band, and its size is rough", "VASP supplied the band edges' small steps from the k-mesh to the true extrema, and the spin–orbit shift", "each face has one terminating atom for each of its outer atoms, and the search favoured arrangements that keep that layer on it under the contact"], "electron_barrier_eV": 1.43, "hole_barrier_eV": 3.87, "hse06_band_gap_eV": 5.3, "interface_energy_J_per_m2": -3.87, "interface_energy_with_no_reservoir_J_per_m2": -3.87, "values_are": "means over the cells", "cells_without_a_result": 0, "barrier_standard_error_eV": 0.23, "barrier_standard_error_is": "from the 0.23 eV by which such a contact's cells usually scatter", "chemical_potentials_against_the_elements_eV": {"C": 0.0, "Co": 0.03, "Sn": 0.03}, "cells": [{"contact_face": "(101)", "contact_strains_percent": [0.4, -3.8], "area_angstrom2": 50.7, "formula": "C160Co8F16Sn24", "electron_barrier_eV": 1.43, "hole_barrier_eV": 3.87, "interface_energy_J_per_m2": -3.87, "k_mesh": [6, 4, 1], "largest_force_eV_per_angstrom": 0.345, "relaxation_settled": true, "thickest_mixed_layer_angstrom": 0.0, "contact_atoms": 32, "contact_atoms_over_3.6_angstrom_from_the_semiconductors": 32, "structure_from_the_learned_potential": {"lattice_angstrom": [[-5.035, 0.0, 0.0], [-2.518, -10.071, 0.0], [0.481, -4.395, 36.62]], "species": ["Sn", "Sn", "Co", "Co", "Sn", "Sn", "Sn", "Sn", "Sn", "Sn", "F", "F", "F", "F", "F", "F", "F", "F", "C", "C", "C", "C", "C", "C", "C", "C", "C", "C", "C", "C", "C", "C", "C", "C", "C", "C", "C", "C", "C", "C", "C", "C", "C", "C", "C", "C", "C", "C", "C", "C", "C", "C", "C", "C", "C", "C", "C", "C", "C", "C", "C", "C", "C", "C", "C", "C", "C", "C", "C", "C", "C", "C", "C", "C", "C", "C", "C", "C", "C", "C", "C", "C", "C", "C", "C", "C", "C", "C", "C", "C", "C", "C", "C", "C", "C", "C", "C", "C", "C", "C", "C", "C", "C", "C", "C", "C", "C", "C", "C", "C", "C", "C", "C", "C", "C", "C", "C", "C", "C", "C", "C", "C", "C", "C", "C", "C", "C", "C", "C", "C", "C", "C", "C", "C", "C", "C", "C", "C", "C", "C", "C", "C", "C", "C", "C", "C", "C", "C", "C", "C", "C", "C", "C", "C", "C", "C", "C", "C", "C", "C", "C", "C", "C", "C", "C", "C", "C", "C", "C", "C", "C", "C", "C", "C", "C", "C", "C", "C", "F", "F", "F", "F", "F", "F", "F", "F", "Sn", "Sn", "Sn", "Sn", "Sn", "Sn", "Co", "Co", "Sn", "Sn", "Sn", "Sn", "Co", "Co", "Sn", "Sn", "Sn", "Sn", "Co", "Co", "Sn", "Sn"], "cartesian_positions_angstrom": [[-3.626, -3.058, -15.036], [-2.359, -8.095, -15.026], [-4.874, -7.507, -14.862], [-1.105, -2.478, -14.865], [-4.762, -10.244, -14.294], [-6.01, -5.208, -14.307], [-3.604, -6.544, -12.629], [-4.89, -1.515, -12.629], [-6.048, -8.355, -12.281], [-2.302, -3.345, -12.308], [-3.775, -5.045, -9.208], [-1.251, -0.011, -9.214], [-6.29, -10.072, -9.212], [-3.776, -7.534, -9.2], [-1.259, -5.047, -9.208], [-1.253, -2.49, -9.196], [-6.295, -7.528, -9.204], [-3.773, -2.496, -9.2], [-3.773, -9.626, -7.935], [-3.777, -4.584, -7.928], [-1.262, -4.59, -7.931], [-3.78, -8.007, -7.928], [-6.292, -9.618, -7.932], [-1.257, -2.969, -7.924], [-6.296, -7.999, -7.929], [-3.775, -2.966, -7.926], [-2.515, -9.988, -7.134], [-5.033, -2.599, -7.127], [-5.037, -4.955, -7.132], [-2.52, -7.638, -7.132], [-5.033, -9.99, -7.137], [-2.519, -4.955, -7.133], [-2.517, -2.599, -7.127], [-5.038, -7.635, -7.13], [-5.033, -1.258, -6.315], [-5.039, -6.297, -6.317], [-2.517, -6.296, -6.319], [-2.513, -1.258, -6.317], [-5.036, -3.778, -6.146], [-2.518, -3.778, -6.147], [-2.518, -8.812, -6.148], [-5.034, -8.815, -6.15], [-6.296, -6.294, -5.387], [-1.256, -1.256, -5.385], [-3.772, -1.257, -5.388], [-3.778, -6.296, -5.392], [-1.26, -3.781, -5.29], [-3.778, -3.777, -5.292], [-6.295, -8.812, -5.295], [-3.776, -8.811, -5.295], [-6.294, -5.048, -4.447], [-3.778, -2.507, -4.448], [-3.776, -0.008, -4.449], [-3.777, -5.048, -4.45], [-1.259, -0.005, -4.448], [-3.776, -7.543, -4.45], [-6.294, -7.545, -4.451], [-1.258, -2.51, -4.451], [-5.036, -10.071, -3.561], [-5.036, -7.553, -3.561], [-5.036, -5.036, -3.561], [-2.518, -10.071, -3.561], [-2.518, -7.553, -3.561], [-2.518, -5.036, -3.561], [-2.518, -2.518, -3.561], [-5.036, -2.518, -3.561], [-5.036, -8.812, -2.67], [-5.036, -6.294, -2.67], [-5.036, -3.777, -2.67], [-2.518, -8.812, -2.67], [-2.518, -6.294, -2.67], [-2.518, -3.777, -2.67], [-2.518, -1.259, -2.67], [-5.036, -1.259, -2.67], [-1.259, -1.259, -1.78], [-3.777, -8.812, -1.78], [-3.777, -6.294, -1.78], [-3.777, -1.259, -1.78], [-6.294, -8.812, -1.78], [-6.294, -6.294, -1.78], [-1.259, -3.777, -1.78], [-3.777, -3.777, -1.78], [-3.777, -10.071, -0.89], [-3.777, -7.553, -0.89], [-3.777, -5.036, -0.89], [-3.777, 0.0, -0.89], [-6.294, -7.553, -0.89], [-6.294, -5.036, -0.89], [-1.259, -2.518, -0.89], [-3.777, -2.518, -0.89], [-5.036, -2.518, 0.0], [-2.518, -10.071, 0.0], [-2.518, -7.553, 0.0], [-2.518, -2.518, 0.0], [-5.036, -10.071, 0.0], [-5.036, -7.553, 0.0], [-5.036, -5.036, 0.0], [-2.518, -5.036, 0.0], [-5.036, -1.259, 0.89], [-2.518, -8.812, 0.89], [-2.518, -6.294, 0.89], [-2.518, -1.259, 0.89], [-5.036, -8.812, 0.89], [-5.036, -6.294, 0.89], [-5.036, -3.777, 0.89], [-2.518, -3.777, 0.89], [-3.777, -3.777, 1.78], [-3.777, -1.259, 1.78], [-6.294, -8.812, 1.78], [-1.259, -3.777, 1.78], [-1.259, -1.259, 1.78], [-3.777, -8.812, 1.78], [-3.777, -6.294, 1.78], [-6.294, -6.294, 1.78], [-3.777, -2.518, 2.67], [-6.294, -10.071, 2.67], [-6.294, -7.553, 2.67], [-1.259, -2.518, 2.67], [-3.777, -10.071, 2.67], [-3.777, -7.553, 2.67], [-3.777, -5.036, 2.67], [-1.259, -5.036, 2.67], [-2.518, -5.036, 3.561], [-2.518, -2.518, 3.561], [-5.036, -10.071, 3.561], [-5.036, -5.036, 3.561], [-5.036, -2.518, 3.561], [-2.518, -10.071, 3.561], [-2.518, -7.553, 3.561], [-5.036, -7.553, 3.561], [-5.038, -8.826, 4.451], [-2.518, -1.245, 4.449], [-5.032, -3.789, 4.451], [-2.523, -8.825, 4.452], [-2.521, -6.282, 4.45], [-5.036, -1.247, 4.451], [-5.039, -6.281, 4.448], [-2.511, -3.79, 4.448], [-6.298, -8.826, 5.339], [-3.776, -1.248, 5.34], [-1.26, -1.247, 5.34], [-3.769, -3.788, 5.336], [-3.782, -6.279, 5.336], [-1.255, -3.789, 5.34], [-6.297, -6.284, 5.336], [-3.781, -8.825, 5.343], [-1.258, -2.517, 6.179], [-6.299, -7.554, 6.179], [-3.775, -2.519, 6.18], [-3.781, -7.55, 6.176], [-6.299, -10.072, 6.278], [-6.295, -5.039, 6.275], [-1.263, -0.002, 6.281], [-3.776, -5.034, 6.276], [-2.515, -2.519, 7.035], [-5.039, -7.549, 7.031], [-2.523, -7.55, 7.032], [-5.036, -2.521, 7.034], [-2.523, 0.003, 7.206], [-7.556, -10.069, 7.207], [-5.036, -5.044, 7.204], [-2.518, -5.037, 7.204], [-5.038, -8.725, 8.016], [-2.518, -6.377, 8.021], [-2.521, -3.697, 8.017], [-2.519, -8.725, 8.017], [-2.515, -1.34, 8.016], [-5.036, -6.38, 8.025], [-5.032, -3.7, 8.013], [-5.034, -1.341, 8.015], [-6.296, -6.747, 8.821], [-3.778, -3.331, 8.815], [-3.778, -8.36, 8.812], [-3.774, -1.713, 8.81], [-3.775, -6.745, 8.823], [-6.295, -8.36, 8.818], [-1.258, -3.33, 8.808], [-1.255, -1.712, 8.818], [-3.776, -3.804, 10.087], [-3.776, -8.832, 10.083], [-6.292, -6.287, 10.1], [-6.293, -8.837, 10.092], [-3.77, -6.286, 10.099], [-1.256, -3.786, 10.088], [-3.765, -1.241, 10.079], [-1.255, -1.24, 10.091], [-3.407, -2.719, 13.194], [-2.174, -7.768, 13.198], [-4.619, -9.574, 13.547], [-5.854, -4.528, 13.55], [-4.725, -0.838, 15.205], [-3.462, -5.871, 15.205], [-4.612, -3.569, 15.768], [-3.36, -8.612, 15.767], [-5.873, -8.013, 15.935], [-2.092, -2.976, 15.939], [-5.815, -5.354, 17.333], [-2.04, -0.32, 17.335], [-3.267, -4.698, 17.731], [-7.045, -9.732, 17.731], [-4.535, -2.321, 18.07], [-3.279, -7.356, 18.067], [-5.735, -8.122, 19.457], [-1.955, -3.087, 19.463], [-1.965, -5.744, 19.787], [-3.221, -0.711, 19.784], [-4.453, -5.08, 20.193], [-0.672, -0.046, 20.188]]}, "structure_relaxed_in_r2scan": {"lattice_angstrom": [[-5.035, 0.0, 0.0], [-2.518, -10.071, 0.0], [0.555, -4.468, 37.191]], "species": ["Sn", "Sn", "Co", "Co", "Sn", "Sn", "Sn", "Sn", "Sn", "Sn", "F", "F", "F", "F", "F", "F", "F", "F", "C", "C", "C", "C", "C", "C", "C", "C", "C", "C", "C", "C", "C", "C", "C", "C", "C", "C", "C", "C", "C", "C", "C", "C", "C", "C", "C", "C", "C", "C", "C", "C", "C", "C", "C", "C", "C", "C", "C", "C", "C", "C", "C", "C", "C", "C", "C", "C", "C", "C", "C", "C", "C", "C", "C", "C", "C", "C", "C", "C", "C", "C", "C", "C", "C", "C", "C", "C", "C", "C", "C", "C", "C", "C", "C", "C", "C", "C", "C", "C", "C", "C", "C", "C", "C", "C", "C", "C", "C", "C", "C", "C", "C", "C", "C", "C", "C", "C", "C", "C", "C", "C", "C", "C", "C", "C", "C", "C", "C", "C", "C", "C", "C", "C", "C", "C", "C", "C", "C", "C", "C", "C", "C", "C", "C", "C", "C", "C", "C", "C", "C", "C", "C", "C", "C", "C", "C", "C", "C", "C", "C", "C", "C", "C", "C", "C", "C", "C", "C", "C", "C", "C", "C", "C", "C", "C", "C", "C", "C", "C", "F", "F", "F", "F", "F", "F", "F", "F", "Sn", "Sn", "Sn", "Sn", "Sn", "Sn", "Co", "Co", "Sn", "Sn", "Sn", "Sn", "Co", "Co", "Sn", "Sn", "Sn", "Sn", "Co", "Co", "Sn", "Sn"], "cartesian_positions_angstrom": [[-3.641, -3.004, -15.355], [-2.382, -8.039, -15.357], [-4.898, -7.474, -15.178], [-1.122, -2.441, -15.176], [-4.705, -10.187, -14.702], [-5.966, -5.15, -14.702], [-3.684, -6.585, -12.954], [-4.945, -1.552, -12.952], [-6.097, -8.519, -12.661], [-2.326, -3.485, -12.653], [-3.771, -5.043, -9.201], [-1.261, -0.002, -9.209], [-6.301, -10.064, -9.208], [-3.775, -7.544, -9.207], [-1.263, -5.038, -9.204], [-1.263, -2.514, -9.193], [-6.293, -7.544, -9.213], [-3.777, -2.513, -9.205], [-3.781, -9.621, -7.942], [-3.772, -4.587, -7.935], [-1.255, -4.589, -7.936], [-3.773, -7.998, -7.94], [-6.3, -9.618, -7.939], [-1.263, -2.965, -7.926], [-6.29, -7.995, -7.944], [-3.78, -2.963, -7.936], [-2.523, -9.992, -7.134], [-5.036, -2.592, -7.127], [-5.031, -4.958, -7.13], [-2.513, -7.632, -7.135], [-5.04, -9.99, -7.134], [-2.514, -4.96, -7.129], [-2.524, -2.592, -7.126], [-5.033, -7.631, -7.134], [-5.042, -1.254, -6.316], [-5.03, -6.296, -6.319], [-2.511, -6.299, -6.318], [-2.524, -1.253, -6.316], [-5.036, -3.776, -6.146], [-2.517, -3.777, -6.147], [-2.518, -8.812, -6.148], [-5.036, -8.81, -6.146], [-6.288, -6.296, -5.393], [-1.266, -1.258, -5.391], [-3.783, -1.258, -5.389], [-3.771, -6.292, -5.392], [-1.259, -3.778, -5.292], [-3.776, -3.776, -5.295], [-6.295, -8.811, -5.294], [-3.776, -8.811, -5.294], [-6.294, -5.049, -4.45], [-3.777, -2.51, -4.451], [-3.776, -0.007, -4.45], [-3.776, -5.043, -4.451], [-1.259, -0.009, -4.451], [-3.777, -7.543, -4.451], [-6.294, -7.543, -4.449], [-1.259, -2.508, -4.45], [-5.036, -10.071, -3.561], [-5.036, -7.553, -3.561], [-5.036, -5.036, -3.561], [-2.518, -10.071, -3.561], [-2.518, -7.553, -3.561], [-2.518, -5.036, -3.561], [-2.518, -2.518, -3.561], [-5.036, -2.518, -3.561], [-5.036, -8.812, -2.67], [-5.036, -6.294, -2.67], [-5.036, -3.777, -2.67], [-2.518, -8.812, -2.67], [-2.518, -6.294, -2.67], [-2.518, -3.777, -2.67], [-2.518, -1.259, -2.67], [-5.036, -1.259, -2.67], [-1.259, -1.259, -1.78], [-3.777, -8.812, -1.78], [-3.777, -6.294, -1.78], [-3.777, -1.259, -1.78], [-6.294, -8.812, -1.78], [-6.294, -6.294, -1.78], [-1.259, -3.777, -1.78], [-3.777, -3.777, -1.78], [-3.777, -10.071, -0.89], [-3.777, -7.553, -0.89], [-3.777, -5.036, -0.89], [-3.777, 0.0, -0.89], [-6.294, -7.553, -0.89], [-6.294, -5.036, -0.89], [-1.259, -2.518, -0.89], [-3.777, -2.518, -0.89], [-5.036, -2.518, 0.0], [-2.518, -10.071, 0.0], [-2.518, -7.553, 0.0], [-2.518, -2.518, 0.0], [-5.036, -10.071, 0.0], [-5.036, -7.553, 0.0], [-5.036, -5.036, 0.0], [-2.518, -5.036, 0.0], [-5.036, -1.259, 0.89], [-2.518, -8.812, 0.89], [-2.518, -6.294, 0.89], [-2.518, -1.259, 0.89], [-5.036, -8.812, 0.89], [-5.036, -6.294, 0.89], [-5.036, -3.777, 0.89], [-2.518, -3.777, 0.89], [-3.777, -3.777, 1.78], [-3.777, -1.259, 1.78], [-6.294, -8.812, 1.78], [-1.259, -3.777, 1.78], [-1.259, -1.259, 1.78], [-3.777, -8.812, 1.78], [-3.777, -6.294, 1.78], [-6.294, -6.294, 1.78], [-3.777, -2.518, 2.67], [-6.294, -10.071, 2.67], [-6.294, -7.553, 2.67], [-1.259, -2.518, 2.67], [-3.777, -10.071, 2.67], [-3.777, -7.553, 2.67], [-3.777, -5.036, 2.67], [-1.259, -5.036, 2.67], [-2.518, -5.036, 3.561], [-2.518, -2.518, 3.561], [-5.036, -10.071, 3.561], [-5.036, -5.036, 3.561], [-5.036, -2.518, 3.561], [-2.518, -10.071, 3.561], [-2.518, -7.553, 3.561], [-5.036, -7.553, 3.561], [-5.035, -8.825, 4.451], [-2.512, -1.246, 4.45], [-5.04, -3.789, 4.452], [-2.518, -8.825, 4.451], [-2.519, -6.281, 4.452], [-5.034, -1.246, 4.45], [-5.039, -6.281, 4.452], [-2.518, -3.789, 4.453], [-6.295, -8.827, 5.34], [-3.773, -1.242, 5.335], [-1.255, -1.242, 5.341], [-3.779, -3.789, 5.338], [-3.778, -6.284, 5.339], [-1.261, -3.789, 5.345], [-6.297, -6.28, 5.343], [-3.776, -8.829, 5.341], [-1.259, -2.514, 6.182], [-6.297, -7.554, 6.179], [-3.778, -2.515, 6.175], [-3.778, -7.555, 6.181], [-6.295, -10.072, 6.284], [-6.296, -5.034, 6.289], [-1.258, -0.001, 6.29], [-3.777, -5.036, 6.28], [-2.52, -2.514, 7.031], [-5.038, -7.554, 7.033], [-2.518, -7.554, 7.035], [-5.034, -2.517, 7.034], [-2.52, 0.002, 7.212], [-7.551, -10.069, 7.214], [-5.033, -5.039, 7.209], [-2.523, -5.036, 7.21], [-5.038, -8.734, 8.022], [-2.521, -6.372, 8.023], [-2.518, -3.697, 8.016], [-2.516, -8.734, 8.023], [-2.514, -1.335, 8.021], [-5.036, -6.374, 8.023], [-5.039, -3.701, 8.018], [-5.042, -1.336, 8.022], [-6.296, -6.748, 8.823], [-3.779, -3.33, 8.819], [-3.777, -8.363, 8.824], [-3.777, -1.704, 8.818], [-3.778, -6.739, 8.833], [-6.294, -8.373, 8.835], [-1.26, -3.327, 8.823], [-1.261, -1.703, 8.836], [-3.782, -3.785, 10.087], [-3.781, -8.806, 10.095], [-6.301, -6.301, 10.092], [-6.291, -8.822, 10.104], [-3.774, -6.284, 10.101], [-1.261, -3.77, 10.094], [-3.777, -1.254, 10.086], [-1.267, -1.257, 10.107], [-3.447, -2.555, 13.431], [-2.197, -7.591, 13.424], [-4.609, -9.524, 13.725], [-5.86, -4.489, 13.727], [-4.833, -0.864, 15.46], [-3.571, -5.9, 15.461], [-4.642, -3.576, 15.942], [-3.386, -8.611, 15.939], [-5.902, -8.048, 16.118], [-2.122, -3.014, 16.122], [-5.812, -5.372, 17.552], [-2.037, -0.335, 17.551], [-3.253, -4.726, 17.935], [-7.031, -9.76, 17.934], [-4.517, -2.346, 18.266], [-3.258, -7.382, 18.266], [-5.729, -8.138, 19.683], [-1.952, -3.103, 19.684], [-1.957, -5.76, 20.013], [-3.216, -0.724, 20.012], [-4.432, -5.115, 20.395], [-0.657, -0.078, 20.394]]}}], "run_times": ["structure search with the learned potential PET-MAD (208 atoms): 1,230 s on 16 vCPUs (AMD EPYC).", "r²SCAN relaxation in our DFT code (208 atoms): 448 s on 16 vCPUs (Intel Xeon).", "r²SCAN single point in our DFT code (208 atoms): 1,373 s on 16 vCPUs (Intel Xeon)."]}